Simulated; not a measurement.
{"formula": "Sr2CaSbN", "space_group": "P4/mmm", "property": "orbital make-up of the electronic states", "method": {"name": "r²SCAN+rVV10, with Löwdin's projections of the states", "program": "our DFT code", "known_error": "In our tests on 61 crystals, our DFT code and VASP agreed within 0.05 eV on a centre and 1 point on a share nine times in ten, but another choice of orbitals often changes a share by 10 to 60% of itself, and typically moves a centre by 0.1 eV, or by 0.3 for an early metal's d and 0.7 for a metal's p."}, "notes": ["Our DFT code projects the states on free atoms' orbitals, made orthogonal by Löwdin's method, and our own script averages over energy, so counts and shares are approximate.", "A shell's centre is the mean energy of the middle 80% of its filled states, over all its element's atoms, and its marks are the means around their 10% and 90% points. Its count includes its share of the bonds, so a formally empty shell has one too.", "What a shell has below the lowest energy that is counted, as in the 2s bands of N, O and F, is left out, so its count can be short.", "Energies are from the valence-band top, and states are counted down to −12 eV, or −17 for Sb 5s. A shell may have gaps between its marks, so its centre is a mean and needn't be a level. Weight in a distant band can pull a mark far out, and the centre too.", "The shares of the highest filled and the lowest empty state are means over any states that are degenerate with them. Those within 0.3 eV can differ, since a flatter band nearby can outweigh that state.", "The rest of the states lies in shells that aren't named, such as most elements' outer s, or in no orbital, as between the atoms. Most metals' empty p shells aren't projected on, so their neighbours' counts and shares take in part of that weight.", "The empty d shells of Sr and Ca are projected on for the shares, and not for the counts.", "The d shells of Sr and Ca are wide enough to take in part of the neighbours' states, so their weight in the filled states can be too high.", "These states are calculated without spin–orbit coupling, which would split Sb 5p."], "caution": "The crystal's structure or ground state is in some doubt; see the notes after the results.", "values": {"filled_shells": {"Sb 5s": {"electrons_per_atom": 1.8, "centre_eV": -8.72, "lower_mark_eV": -8.9, "upper_mark_eV": -8.5}, "Sb 5p": {"electrons_per_atom": 4.9, "centre_eV": -1.89, "lower_mark_eV": -2.8, "upper_mark_eV": -1.2}, "N 2p": {"electrons_per_atom": 4.9, "centre_eV": -1.37, "lower_mark_eV": -2.4, "upper_mark_eV": -0.7}}, "shares_within_0.3_eV_of_the_valence_band_top_percent": {"N 2p": 70, "Sb 5p": 16, "Sr 4d": 6, "Ca 3d": 3, "the rest": 4}, "shares_within_0.3_eV_of_the_conduction_band_bottom_percent": {"Sr 4d": 67, "Ca 3d": 14, "Sb 5p": 4, "Sb 5s": 2, "N 2p": 1, "the rest": 13}, "shares_of_the_highest_filled_state_percent": {"N 2p": 75, "Sb 5p": 20, "the rest": 4}, "shares_of_the_lowest_empty_state_percent": {"Sr 4d": 77, "Ca 3d": 7, "Sb 5s": 2, "the rest": 14}}, "structure": {"cell": {"a": 5.16, "c": 4.865}, "sites": [["Sr", "2e", 0, 0.5, 0.5], ["Ca", "1a", 0, 0, 0], ["Sb", "1c", 0.5, 0.5, 0], ["N", "1b", 0, 0, 0.5]], "relaxed_in": "r²SCAN+rVV10", "starting_structure": "a calculated one from the Alexandria database"}, "ground_state": {"method": "r²SCAN+rVV10", "program": "our DFT code", "energy_above_hull_meV_per_atom": 16, "magnetic_order": "none"}, "notes_on_the_results": {"notes": ["The remaining notes are on the crystal's structure and ground state.", "In r²SCAN+rVV10, a gap as narrow as this crystal's is often half the real one, or less."]}, "run_times": {"this_property": ["Our DFT code, r²SCAN+rVV10 single point with density of states, 2 runs (5 atoms, 6×6×6 k-mesh, 1,452-point k-mesh for the density of states): 8 s each on 16 vCPUs (AMD EPYC).", "Of these, the runs added for the analysis of the shells (methods run: r²SCAN+rVV10) used 2.1 vCPU-minutes.", "Of these, the runs added for the analysis of the band edges (methods run: r²SCAN+rVV10) used 2.1 vCPU-minutes.", "A calculation may also rest on runs that weren't added for it."]}}